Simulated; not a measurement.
{"formula": "Zr5Sn3Si", "space_group": "P6_3/mcm", "property": "Bader charges", "method": {"name": "r²SCAN, with Bader's analysis of the density", "program": "our DFT code", "known_error": "In our tests on over 100 crystals, our DFT code's and VASP's mean charges of an element differed by 0.01 e in the median, and by about 0.3 e at most, in perchlorates, where our DFT code's match a calculation with all the electrons."}, "notes": ["Sites are numbered by element in the order of the structure's list, and are given only where an element's atoms differ by 0.05 e or more.", "A Bader charge is not an oxidation state: in a salt it's usually smaller, and in an alloy it also counts how the atoms share the space.", "Our own script averages the atoms' charges, and gives any maximum of the density on a bond between two like atoms of a non-metal or metalloid to those atoms.", "Electrons between the atoms, as in an electride, count as an atom's unless the density has a maximum there.", "The values leave out spin–orbit coupling."], "values": {"mean_charges_e": {"Zr": 1.19, "Sn": -1.51, "Si": -1.43}, "charges_of_unlike_sites_e": {"Zr1": 1.0, "Zr2": 1.32}, "mean_basin_volumes_Å3": {"Zr": 16.6, "Sn": 29.1, "Si": 21.4}}, "structure": {"cell": {"a": 8.677, "c": 5.875}, "sites": [["Zr", "4d", "1/3", "2/3", 0], ["Zr", "6g", 0.2575, 0, 0.25], ["Sn", "6g", 0.6051, 0, 0.25], ["Si", "2b", 0, 0, 0]], "relaxed_in": "r²SCAN", "starting_structure": "a calculated one from the Materials Project"}, "ground_state": {"method": "r²SCAN", "program": "our DFT code", "energy_above_hull_meV_per_atom": 0, "magnetic_order": "none"}, "run_times": {"this_property": ["Our DFT code, r²SCAN single point with Bader charges (18 atoms, 324 k-points): 13 s on 16 vCPUs (AMD EPYC)."]}}